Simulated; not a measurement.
{"material": "amorphous SiO₂/largely crystalline HfO₂ with an oxide layer of 75% La and 25% Tl", "family": "dipole layers between amorphous silica and largely crystalline hafnia", "design": {"dopant": "Tl", "codopant": "La", "share": 75}, "added_cations_1e14_per_cm2": {"La": 5.44, "Tl": 1.81}, "method": "Learned potentials made this structure. NEP89 quenched the two films, and PET-MAD relaxed them, and then, with every mass set to 25 u, melted the middle of the stack at 5000 K, held it at 3200 K for 4.5 ps, cooled it to 1400 K in 9 ps and then to 100 K, and relaxed it. r²SCAN at 500 eV (PAW, Γ point, dipole correction) then relaxed it for up to 12 steps, towards 0.12 eV/Å. Atoms tagged 0 stayed where the potentials put them, and those tagged 2 moved as one body. The undoped stacks' and crystalline oxides' values were calculated beforehand in the DFT code, with the same PAW files. A threshold shift is the vacuum step of a blank, which is the same stack with a layer of HfO₂, less this stack's.", "check_against_measurements": "This method missed its check: for six elements, differences between mean shifts were 0.32 V off, where 0.25 was allowed and predicting no change gives 0.44. That supports a large change's direction, and not its size. The other quantities are unchecked. No measured shift was compared for Tl.", "limits": "There is no silicon channel, gate metal or fixed charge, and the layer was put at the interface by hand. The potentials have no explicit long-range electrostatics. PET-MAD's energies favour large dipoles more than r²SCAN's do, so it probably exaggerates differences between layers. The slab's free faces can set its gap. The melt's height is fixed by an assumed volume for each oxide, which the added thickness mostly repeats.", "note": "This is one small glass. Its step scatters from glass to glass by 0.6 to 1.2 V, depending on the layer, so only the mean of many is a prediction. A state's shares are as the DFT code divides it among the atoms, and another division would give other shares.", "zero_of_the_shifts": "The blank only adds HfO₂ to HfO₂, which should shift nothing, yet its vacuum step lies 0.26 ± 0.05 V from that of the stack with no layer, for an unknown cause. So the zero of these shifts is unsure by about that much, and those from the blank were mostly more negative than the measured ones.", "threshold_shift_of_all_cells_V": {"mean": -0.825, "standard_error": 0.069, "cells": 127, "mean_from_the_stack_with_no_layer": -0.556}, "r2SCAN": {"vacuum_step_hafnia_less_silica_eV": -1.467, "slab_gap_eV": 3.944, "highest_filled_state_shares": {"Si": 0.04, "O": 0.95, "Hf": 0.0, "La": 0.01, "Tl": 0.01}, "lowest_empty_state_shares": {"Si": 0.0, "O": 0.34, "Hf": 0.29, "La": 0.37, "Tl": 0.0}, "threshold_shift_V": -0.06, "largest_force_left_eV_per_angstrom": 1.168, "dopants": {"La": {"effective_coordination_number": 4.74, "oxygen_bond_angstrom": 2.393, "share_of_its_oxygens_on_Si": 0.52, "share_of_its_oxygens_on_Hf": 0.59}, "Tl": {"effective_coordination_number": 6.25, "oxygen_bond_angstrom": 2.974, "share_of_its_oxygens_on_Si": 0.67, "share_of_its_oxygens_on_Hf": 0.53}}, "Si_O_Si_bridges": 41, "oxygens_on_one_Si": 14, "O_O_bonds": 0}, "structure_from_the_learned_potentials": {"cell_angstrom": [10.5, 10.5, 30.0], "elements": "Si Si O O Si O Si O Si Si O O O O O O Si O O Si O O Si O O O O O Si O O O O Si O O Si Si O O Si O Si Si O O Si Si O O O O O O Si O O O O O O O Si O O Si O Si Si O O Si O O O Hf Hf O Hf Hf O Hf Hf O O O O O O Hf O O O O O O O O O Hf Hf O O O Hf Hf O O O Hf O O O O Hf O Hf O O Hf Hf O Hf Hf Hf Hf O O O O O Hf O Hf O O O O O Hf O O O Hf La La La O La O La La O O O O Tl O O Tl O O", "tags": "101011110001111000100001101100000001100111100011101010011100011000010001112212221112122122111221222121121112122221211122121121211122221121211122111111111111111111", "positions_angstrom": [[9.442, 4.457, 15.955], [3.743, 7.962, 6.496], [5.861, 7.206, 16.152], [6.683, 7.696, 8.391], [10.204, 0.867, 12.37], [1.204, 7.798, 9.834], [8.081, 9.61, 11.295], [2.724, 5.64, 9.511], [7.82, 4.75, 7.549], [2.595, 2.684, 7.826], [5.491, 1.182, 6.663], [1.729, 3.888, 12.614], [3.87, 2.438, 12.817], [6.543, 2.652, 12.13], [6.827, 9.836, 10.272], [7.615, 5.301, 9.068], [2.109, 6.927, 8.806], [10.08, 1.79, 8.662], [6.22, 6.69, 10.831], [6.416, 6.373, 9.276], [4.412, 10.348, 8.625], [3.906, 3.559, 8.145], [4.159, 0.345, 7.088], [8.621, 0.409, 12.139], [3.92, 5.085, 13.296], [9.396, 4.462, 7.386], [5.386, 0.618, 13.701], [4.813, 0.716, 11.164], [6.806, 7.455, 6.78], [1.114, 6.364, 7.674], [6.284, 1.548, 9.159], [2.072, 2.208, 9.262], [2.573, 7.153, 5.644], [4.028, 4.717, 9.266], [5.128, 5.672, 8.613], [10.329, 3.561, 10.457], [10.043, 7.77, 9.879], [6.64, 1.864, 7.594], [7.368, 5.939, 6.524], [10.159, 4.526, 14.433], [0.633, 3.377, 13.717], [0.619, 10.456, 13.3], [6.689, 7.039, 12.375], [9.496, 8.738, 6.852], [3.752, 9.564, 6.196], [1.523, 3.654, 7.152], [5.326, 1.669, 12.442], [0.534, 2.25, 9.877], [4.065, 4.082, 10.798], [0.493, 5.216, 5.456], [2.323, 6.016, 16.641], [6.892, 3.44, 7.317], [10.006, 2.408, 13.01], [9.544, 8.254, 8.413], [1.056, 6.641, 6.082], [9.502, 6.47, 10.617], [9.486, 9.066, 10.729], [0.522, 1.071, 10.992], [3.296, 7.754, 8.061], [2.926, 1.389, 6.935], [8.011, 1.134, 7.196], [1.408, 2.584, 14.895], [3.4, 3.948, 12.329], [10.473, 7.84, 5.899], [5.292, 7.533, 6.164], [9.605, 1.288, 7.168], [10.063, 10.273, 6.786], [5.534, 0.278, 9.802], [0.107, 3.94, 6.448], [7.954, 8.522, 6.309], [10.096, 2.412, 6.06], [0.892, 6.592, 16.955], [4.814, 4.584, 16.64], [8.553, 9.386, 16.591], [2.178, 4.015, 22.727], [8.898, 0.514, 24.108], [7.276, 9.29, 18.155], [4.896, 7.52, 22.533], [3.651, 0.516, 24.118], [6.312, 2.266, 23.008], [3.012, 1.535, 16.686], [10.43, 9.296, 17.353], [6.481, 5.698, 17.274], [10.148, 4.018, 22.522], [3.549, 8.835, 20.754], [10.147, 0.517, 22.526], [4.947, 2.269, 24.484], [1.745, 3.349, 18.088], [4.897, 0.52, 22.53], [1.064, 5.766, 23.008], [1.035, 2.166, 20.841], [1.181, 5.915, 20.753], [6.276, 2.31, 20.882], [10.146, 7.517, 22.523], [2.177, 7.518, 22.728], [6.022, 10.217, 16.701], [10.195, 2.269, 24.482], [7.755, 9.267, 24.532], [7.754, 5.762, 24.537], [4.046, 10.307, 17.363], [6.312, 9.266, 23.01], [3.727, 9.411, 15.608], [9.835, 3.931, 19.611], [2.504, 2.266, 24.544], [2.22, 7.667, 19.888], [1.717, 0.259, 20.022], [7.696, 5.891, 12.844], [2.505, 9.267, 24.543], [9.143, 8.892, 19.064], [3.649, 7.516, 24.12], [7.426, 0.516, 22.717], [4.897, 4.024, 22.533], [2.177, 0.516, 22.73], [2.213, 9.462, 18.426], [1.064, 2.266, 23.012], [6.964, 7.238, 18.747], [3.846, 3.192, 17.754], [3.504, 0.957, 19.947], [10.196, 9.262, 24.483], [8.9, 7.512, 24.109], [1.242, 3.978, 19.962], [7.753, 2.264, 24.531], [5.433, 0.508, 20.199], [5.208, 7.711, 20.309], [1.063, 9.265, 23.011], [0.833, 1.953, 16.849], [7.427, 4.016, 22.718], [3.824, 6.66, 19.33], [5.055, 1.681, 18.211], [3.59, 3.878, 19.679], [7.423, 7.514, 22.724], [3.649, 4.016, 24.119], [10.196, 5.763, 24.479], [8.9, 4.013, 24.107], [6.401, 4.253, 18.731], [7.542, 8.512, 12.4], [4.946, 5.767, 24.494], [7.357, 0.555, 19.16], [2.504, 5.767, 24.539], [5.414, 4.106, 20.393], [0.744, 0.138, 16.117], [6.133, 5.891, 20.945], [4.948, 9.269, 24.489], [6.31, 5.764, 23.016], [3.951, 6.439, 15.061], [2.612, 0.49, 14.271], [8.373, 4.17, 11.401], [0.648, 7.265, 18.479], [6.352, 9.228, 14.703], [7.906, 4.94, 16.097], [8.97, 1.89, 20.182], [9.297, 7.028, 20.199], [9.613, 2.929, 16.482], [6.374, 9.303, 20.955], [5.482, 7.46, 13.353], [10.251, 5.443, 16.937], [6.917, 2.091, 16.306], [0.478, 7.866, 16.053], [5.172, 9.342, 18.821], [10.187, 7.188, 13.068], [0.921, 9.108, 20.856], [0.221, 0.85, 18.632]]}, "structure_after_r2SCAN": {"cell_angstrom": [10.5, 10.5, 30.0], "elements": "Si Si O O Si O Si O Si Si O O O O O O Si O O Si O O Si O O O O O Si O O O O Si O O Si Si O O Si O Si Si O O Si Si O O O O O O Si O O O O O O O Si O O Si O Si Si O O Si O O O Hf Hf O Hf Hf O Hf Hf O O O O O O Hf O O O O O O O O O Hf Hf O O O Hf Hf O O O Hf O O O O Hf O Hf O O Hf Hf O Hf Hf Hf Hf O O O O O Hf O Hf O O O O O Hf O O O Hf La La La O La O La La O O O O Tl O O Tl O O", "tags": "101011110001111000100001101100000001100111100011101010011100011000010001112212221112122122111221222121121112122221211122121121211122221121211122111111111111111111", "positions_angstrom": [[10.167, 4.626, 15.956], [3.743, 7.962, 6.496], [6.503, 7.388, 15.98], [6.683, 7.696, 8.391], [10.434, 0.789, 12.446], [1.237, 7.829, 9.826], [8.209, 9.676, 11.297], [2.716, 5.629, 9.513], [7.82, 4.75, 7.549], [2.595, 2.684, 7.826], [5.491, 1.182, 6.663], [1.914, 3.807, 12.394], [4.179, 2.608, 12.822], [6.77, 2.746, 11.896], [6.896, 9.921, 10.344], [7.615, 5.301, 9.068], [2.109, 6.927, 8.806], [10.08, 1.79, 8.662], [6.285, 6.698, 10.831], [6.416, 6.373, 9.276], [4.412, 10.348, 8.625], [3.906, 3.559, 8.145], [4.159, 0.345, 7.088], [8.811, 0.327, 12.326], [3.884, 5.235, 13.282], [9.396, 4.462, 7.386], [5.749, 0.781, 13.551], [4.853, 0.811, 11.148], [6.806, 7.455, 6.78], [1.114, 6.364, 7.674], [6.284, 1.548, 9.159], [2.072, 2.208, 9.262], [2.573, 7.153, 5.644], [4.028, 4.717, 9.266], [5.128, 5.672, 8.613], [10.359, 3.535, 10.48], [10.084, 7.826, 9.876], [6.64, 1.864, 7.594], [7.368, 5.939, 6.524], [10.541, 4.564, 14.322], [0.974, 3.364, 13.648], [0.946, 10.334, 13.229], [6.79, 7.084, 12.344], [9.496, 8.738, 6.852], [3.752, 9.564, 6.196], [1.523, 3.654, 7.152], [5.555, 1.813, 12.314], [0.548, 2.233, 9.882], [4.224, 4.156, 10.787], [0.493, 5.216, 5.456], [3.249, 6.694, 17.166], [6.892, 3.44, 7.317], [10.335, 2.284, 13.174], [9.544, 8.254, 8.413], [1.056, 6.641, 6.082], [9.522, 6.566, 10.657], [9.592, 9.183, 10.658], [0.547, 1.041, 10.973], [3.296, 7.754, 8.061], [2.926, 1.389, 6.935], [8.011, 1.134, 7.196], [1.987, 2.752, 14.764], [3.554, 4.04, 12.299], [10.473, 7.84, 5.899], [5.292, 7.533, 6.164], [9.605, 1.288, 7.168], [10.063, 10.273, 6.786], [5.552, 0.286, 9.803], [0.107, 3.94, 6.448], [7.954, 8.522, 6.309], [10.096, 2.412, 6.06], [1.68, 6.918, 16.901], [5.482, 4.806, 16.364], [9.514, 9.508, 16.406], [3.407, 4.09, 22.56], [10.126, 0.589, 23.942], [8.208, 9.519, 17.918], [6.125, 7.595, 22.366], [4.88, 0.591, 23.951], [7.541, 2.341, 22.841], [3.868, 1.753, 16.613], [11.323, 9.584, 17.207], [7.09, 6.012, 17.221], [11.377, 4.093, 22.355], [4.545, 8.538, 20.438], [11.376, 0.592, 22.359], [6.176, 2.345, 24.318], [2.746, 3.693, 17.907], [6.126, 0.595, 22.363], [2.293, 5.841, 22.841], [2.216, 2.162, 20.706], [2.372, 6.009, 20.442], [7.361, 2.473, 20.707], [11.375, 7.593, 22.356], [3.406, 7.593, 22.561], [6.93, 10.402, 16.48], [11.424, 2.344, 24.315], [8.984, 9.342, 24.365], [8.983, 5.837, 24.37], [4.965, 10.542, 17.248], [7.541, 9.341, 22.843], [4.482, 9.664, 15.494], [10.884, 3.709, 19.451], [3.733, 2.342, 24.377], [3.423, 7.536, 19.201], [2.778, 0.246, 19.863], [7.687, 5.922, 12.943], [3.734, 9.342, 24.376], [10.066, 9.461, 18.982], [4.878, 7.592, 23.953], [8.655, 0.591, 22.55], [6.126, 4.099, 22.366], [3.406, 0.592, 22.563], [3.263, 9.514, 18.186], [2.293, 2.341, 22.845], [7.941, 7.481, 18.53], [4.851, 3.413, 17.654], [4.574, 0.866, 19.807], [11.425, 9.338, 24.316], [10.13, 7.588, 23.942], [2.286, 4.024, 19.85], [8.982, 2.339, 24.364], [6.536, 0.656, 20.0], [6.345, 7.785, 20.13], [2.292, 9.341, 22.844], [1.757, 2.25, 16.778], [8.656, 4.092, 22.551], [5.244, 6.606, 18.896], [5.989, 1.804, 18.038], [4.536, 3.869, 19.707], [8.652, 7.589, 22.558], [4.878, 4.091, 23.952], [11.424, 5.839, 24.312], [10.129, 4.089, 23.94], [6.942, 4.309, 18.422], [7.736, 8.477, 12.315], [6.175, 5.842, 24.327], [8.282, 0.79, 18.887], [3.732, 5.842, 24.372], [6.391, 4.216, 20.234], [1.595, 0.422, 15.962], [7.283, 5.93, 20.758], [6.177, 9.344, 24.322], [7.538, 5.839, 22.849], [4.484, 6.503, 15.054], [3.103, 0.522, 14.152], [8.501, 4.383, 11.413], [1.263, 7.607, 18.318], [6.755, 9.41, 14.488], [8.708, 5.24, 16.307], [10.079, 1.779, 20.047], [10.38, 7.658, 20.212], [10.422, 3.133, 16.54], [7.508, 9.409, 20.773], [5.591, 7.626, 13.264], [11.321, 5.581, 16.601], [7.711, 2.323, 15.952], [1.419, 8.108, 15.855], [6.185, 9.517, 18.671], [10.582, 7.601, 13.154], [2.06, 9.048, 20.616], [1.341, 0.94, 18.47]]}, "run_times": ["melt and quench of 2 cells with the learned potential PET-MAD, 64 runs (162 atoms): 4,202 to 8,250 s each on 4 vCPUs (AMD EPYC).", "r²SCAN relaxation, 127 runs (162 atoms): 141 to 1,299 s each on 16 vCPUs (AMD EPYC, Intel Xeon).", "HSE06 single point, 4 runs (162 atoms): 503 to 770 s each on 16 vCPUs (AMD EPYC, Intel Xeon)."]}